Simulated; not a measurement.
{"formula": "BaSF6", "space_group": "C2", "property": "elastic stiffness", "method": {"name": "r²SCAN, from the stresses under strains of about 1% with the atoms relaxed, at 0 K", "program": "dft", "known_error": "In our tests of r²SCAN on semiconductors and insulators without moments, the bulk modulus was typically 6% from the measured one (167 crystals), and the shear modulus 4%, mostly too high (57)."}, "notes": ["The constants are the independent ones, in Voigt's notation, with x along a and y in the plane of a and b.", "The remaining notes are on the crystal's structure and ground state.", "The gap of a halide in r²SCAN is typically 25 to 35% too narrow, by our tests."], "caution": "The crystal's structure or ground state is in some doubt; see the notes after the results.", "values": {"bulk_modulus_GPa": null, "shear_modulus_GPa": null, "young_modulus_GPa": null, "poisson_ratio": null, "elastically_stable": false, "elastic_constants_GPa": {"C11": 65.6, "C12": 29.7, "C13": 26.9, "C22": 47.6, "C23": 20.1, "C33": 34.7, "C44": 10.6, "C55": 18.3, "C66": -0.3, "C15": 9.2, "C25": -1.9, "C35": 6.8, "C46": -9.4}, "density_g_per_cm3": 3.9}, "structure": {"cell": {"a": 6.283, "b": 7.353, "c": 5.308, "beta": 100.02}, "sites": [["Ba", "2a", 0, 0, 0], ["S", "2b", 0, 0.5464, 0.5], ["F", "4c", 0.0593, 0.395, 0.7152], ["F", "4c", 0.1763, 0.7127, 0.8575], ["F", "4c", 0.2327, 0.0294, 0.5523]], "relaxed_in": "r²SCAN", "starting_structure": "a calculated one from the Alexandria database"}, "ground_state": {"method": "r²SCAN", "program": "dft", "energy_above_hull_meV_per_atom": 119, "magnetic_order": "none"}, "notes_on_the_results": {"notes": ["The crystal is mechanically unstable, and has no moduli: a strain in the proportions ε₄ = 0.6, ε₆ = 1 lowers its energy.", "The remaining notes are on the crystal's structure and ground state.", "The crystal's relaxation moved far from the starting structure."]}, "run_times": {"this_property": ["r²SCAN relaxation in a fixed cell for the elastic constants, 9 runs (8 atoms, 160 k-points): from 10 s (6 steps) to 22 s (10 steps) on 16 vCPUs (AMD EPYC), summing to 2.2 min."]}}